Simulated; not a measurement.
{"formula": "Fe2Ni9Ga", "space_group": "P4/mmm", "property": "Bader charges", "method": {"name": "r²SCAN, with Bader's analysis of the density", "program": "our DFT code", "known_error": "In our tests on over 100 crystals, our DFT code's and VASP's mean charges of an element differed by 0.01 e in the median, and by about 0.3 e at most, in perchlorates, where our DFT code's match a calculation with all the electrons."}, "notes": ["A Bader charge is not an oxidation state: in a salt it's usually smaller, and in an alloy it also counts how the atoms share the space.", "Our own script averages the atoms' charges, and gives any maximum of the density on a bond between two like atoms of a non-metal or metalloid to those atoms.", "Electrons between the atoms, as in an electride, count as an atom's unless the density has a maximum there.", "The remaining notes are on the crystal's structure and ground state.", "r²SCAN can give a metal moments that are too large, or that the real one lacks, and can choose the wrong order."], "structure": {"cell": {"a": 3.524, "c": 10.558}, "sites": [["Fe", "2g", 0, 0, 0.3335], ["Ni", "1c", 0.5, 0.5, 0], ["Ni", "2e", 0, 0.5, 0.5], ["Ni", "2h", 0.5, 0.5, 0.3344], ["Ni", "4i", 0, 0.5, 0.1701], ["Ga", "1a", 0, 0, 0]], "relaxed_in": "r²SCAN", "starting_structure": "a calculated one from the Alexandria database"}, "values": {"mean_charges_e": {"Fe": 0.53, "Ni": -0.17, "Ga": 0.43}, "mean_basin_volumes_Å3": {"Fe": 10.1, "Ni": 11.1, "Ga": 11.1}}, "ground_state": {"method": "r²SCAN", "program": "our DFT code", "energy_above_hull_meV_per_atom": 0, "magnetic_order": "ferromagnetic"}, "run_times": {"this_property": ["Our DFT code, r²SCAN single point with Bader charges (12 atoms, 726 k-points, spin-polarised): 54 s on 16 vCPUs (AMD EPYC)."]}}